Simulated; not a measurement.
{"formula": "C8H13CdCl2N5O4", "space_group": "P-1", "property": "point defect", "of": {"defect": "O vacancy", "site": ["O", "2i", 0.4489, 0.95, 0.7072]}, "method": {"name": "r²SCAN+rVV10 supercell at one k-point, searched from several starting structures in PBEsol, corrected for its size, and set against HSE06's band edges", "program": "VASP 6.6.1, with our DFT code for the band edges and the permittivity, and pydefect 0.10.1 for the correction", "known_error": "Seven anion vacancies' levels were 0.6 eV from measured ones on average; formation energies were 0.5 eV off for Schottky and Frenkel pairs, nearly all in halides, and a like calculation of neutral oxygen vacancies was 0.8 eV off."}, "notes": ["Charges from +2 to −2 were calculated, in a supercell of 132 atoms whose images lie 9.6 Å apart. There, at one mean-value k-point, away from Γ, VASP relaxed 15 defect structures with PBEsol, and then, with r²SCAN+rVV10, the best at each charge that the defect held. A relaxation stops, often at its first step in the second functional, once it is predicted to gain under 4 meV more in the first or 8 meV in the second, and that gain is counted. One that runs out of steps may have up to 50 meV left. The size correction (after Kumagai and Oba) uses a static permittivity of 3.9 to 5.0 by axis. Of three sites it is on the one that is lowest at a charge of 0, by 1.72 and 2.24 eV in PBEsol. Its other charges were started only there, and on another site its levels may differ. Of the four sites that O has, only three were calculated.", "The remaining notes are on the crystal's structure and ground state.", "The gap in r²SCAN+rVV10 is typically 20 to 30% too narrow, by our tests."], "caution": "Some of these results are doubtful; see the notes after them.", "values": {"host_band_gap_eV": 4.45, "stable_charges": [0], "transition_levels": [], "formation_energy_with_fermi_level_at_valence_band_top_eV": {"0": -0.32}, "formation_energy_with_fermi_level_in_mid_gap_eV": -0.32, "growth_for_these_energies": {"chemical_potentials_from_elements_at_0_K_eV": {"O": -2.32}, "in_equilibrium_with": ["the phases into which the crystal would decompose, in its place", "elemental C", "solid CdCO₃ from the Materials Project", "solid C₃H₆N₆", "solid NH₄Cl from the Materials Project", "solid NH₄CH₂O₂N from the Materials Project", "solid Cd(NH₃)₂Cl₂ from the Materials Project"]}, "opposite_growth": {"chemical_potentials_from_elements_at_0_K_eV": {"O": -2.29}, "in_equilibrium_with": ["the phases into which the crystal would decompose, in its place", "elemental C", "solid C₃H₆N₆", "solid NH₄CH₂O₂N from the Materials Project"], "adds_to_formation_energy_eV": 0.03}}, "structure": {"cell": {"a": 7.259, "b": 7.752, "c": 12.328, "alpha": 85.18, "beta": 75.62, "gamma": 79.28}, "sites": [["Cd", "2i", 0.2238, 0.4909, 0.0576], ["C", "2i", 0.0335, 0.2093, 0.7803], ["C", "2i", 0.0781, 0.6003, 0.6139], ["C", "2i", 0.0795, 0.4342, 0.6707], ["C", "2i", 0.2013, 0.2907, 0.6156], ["C", "2i", 0.2748, 0.9697, 0.6735], ["C", "2i", 0.3164, 0.4438, 0.4617], ["C", "2i", 0.3818, 0.0933, 0.1494], ["C", "2i", 0.4223, 0.9597, 0.8266], ["O", "2i", 0.0215, 0.2554, 0.3536], ["O", "2i", 0.2163, 0.9242, 0.4087], ["O", "2i", 0.3087, 0.2703, 0.1816], ["O", "2i", 0.4489, 0.95, 0.7072], ["N", "2i", 0.024, 0.6204, 0.226], ["N", "2i", 0.1689, 0.1478, 0.687], ["N", "2i", 0.2031, 0.5934, 0.5087], ["N", "2i", 0.3218, 0.2873, 0.5143], ["N", "2i", 0.4287, 0.4596, 0.3578], ["H", "2i", 0.0154, 0.877, 0.1491], ["H", "2i", 0.1214, 0.0306, 0.4074], ["H", "2i", 0.1812, 0.8823, 0.7234], ["H", "2i", 0.2077, 0.7138, 0.4654], ["H", "2i", 0.1946, 0.2693, 0.2458], ["H", "2i", 0.2836, 0.0068, 0.1957], ["H", "2i", 0.3109, 0.9409, 0.585], ["H", "2i", 0.3397, 0.9633, 0.3774], ["H", "2i", 0.3271, 0.8681, 0.8693], ["H", "2i", 0.3589, 0.0932, 0.8532], ["H", "2i", 0.3927, 0.0845, 0.0601], ["H", "2i", 0.4029, 0.5684, 0.3087], ["H", "2i", 0.4716, 0.3467, 0.3156], ["Cl", "2i", 0.0318, 0.7177, 0.9451], ["Cl", "2i", 0.4901, 0.6517, 0.0994]], "relaxed_in": "r²SCAN+rVV10", "starting_structure": "a measured one from the Crystallography Open Database"}, "ground_state": {"method": "r²SCAN+rVV10", "program": "our DFT code", "energy_above_hull_meV_per_atom": 163, "magnetic_order": "none"}, "notes_on_the_results": {"notes": ["Its formation energy is below zero at every Fermi level, so either the crystal takes up this defect in bulk, or a competing phase that would limit it isn't listed.", "Aligned by the mean electrostatic potential, HSE06's valence-band top lies 0.39 eV below r²SCAN+rVV10's, and its conduction-band bottom 0.41 eV above r²SCAN+rVV10's, whose gap is 3.65 eV with the supercell's settings. Unless it is said below, a deep level stays put while those edges move, so its depth changes by that edge's shift.", "The defect is neutral at every Fermi level, with no level in the gap.", "At a charge of 0, one H atom nearby moves 1.4 Å towards the site, and then has 1 C at 1.09 Å, and two C have formed a bond of 1.55 Å.", "By these energies the crystal can't form from Cl₂, H₂, N₂ and O₂ at 1000 K and 1 bar (−1.20 eV for Cl, −0.71 eV for H, −1.03 eV for N and −1.10 eV for O), so, of the growths that its competing phases allow, the one that needs the least of those gases is taken, whether or not it is the best. These energies put the crystal 162 meV per atom above its competing phases of other formulas, so it is taken as level with them, which narrows the chemical potentials' range or fixes them.", "No growth is in equilibrium with so unstable a crystal. Its own atoms' chemical potentials are on average 0.16 eV higher than those that are used, and one element's may be many times that, which would shift the formation energies, but not the levels.", "Only the nearest neighbours are listed, so longer bonds may be left out. HSE06 often makes so wide a gap too narrow, by a few tenths of an eV or, in the widest, by over 2 eV, so levels may lie further from one edge or both than is given, and one just inside the true gap may be missed. The edges' error also passes into the formation energies of charged states, and of those with a shallow or localised carrier."]}, "run_times": {"this_property": ["Our DFT code, r²SCAN single point, 2 runs (66 atoms): 11 s (18 k-points) and 28 s (75 k-points) on 16 vCPUs (AMD EPYC).", "Our DFT code, r²SCAN single point with band energies, 3 runs (66 atoms): from 13 s (18 k-points, bands at 15 k-points) to 38 s (18 k-points, bands at 94 k-points) on 16 vCPUs, summing to 84 s.", "Our DFT code, HSE06 single point (66 atoms, 12 k-points): 2.3 min on 32 vCPUs (Intel Xeon).", "Our DFT code, r²SCAN DFPT Γ-point phonons, permittivity and Born charges with their ground state (66 atoms, 18 k-points, further k-points of its own for the field's response): 6.0 min on 16 vCPUs (Intel Xeon).", "pydefect, finite-size charge corrections, 12 runs: 2 to 4 s each on 4 vCPUs, summing to 28 s.", "Its runs, timed or not, include those on the perfect crystal, and any on an element, but not those behind its hull of competing phases."]}}